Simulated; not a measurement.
{"formula": "CaBiO3", "space_group": "R3", "property": "surface energy and band edges", "of": {"face": "(1 1 -2 3)", "terminations": ["Bi, with O at 0.60 Å beneath it as cut", "Ca, with 2 O at 0.65 Å beneath it as cut"]}, "method": {"name": "r²SCAN on a slab", "program": "dft"}, "notes": ["The cut breaks 8.5 Bi–O (2.08 to 2.48 Å) and 8.5 Ca–O (2.30 to 2.45 Å) bonds per nm², for the two new faces together.", "The slab's two sides differ, so its energy and stress are their means, and any pair of numbers is in the order of the terminations.", "The slab is bare and stoichiometric. A learned potential (PET-OMat) chose its cut.", "The values leave out spin–orbit coupling.", "The remaining notes are on the crystal's structure and ground state.", "The gap in r²SCAN is typically 20 to 30% too narrow, by our tests."], "caution": "Some of these results are doubtful; see the notes after them.", "structure": {"cell": {"a": 5.881, "c": 14.836}, "sites": [["Ca", "3a", 0, 0, 0], ["Ca", "3a", 0, 0, 0.2218], ["Bi", "3a", 0, 0, 0.5028], ["Bi", "3a", 0, 0, 0.7159], ["O", "9b", 0.0677, 0.3403, 0.7813], ["O", "9b", 0.0711, 0.6801, 0.2821]], "relaxed_in": "r²SCAN", "starting_structure": "a calculated one from the Open Quantum Materials Database", "slab": {"atoms": 70, "thickness_A": 17.7, "surface_cell": {"a": 6.0, "b": 10.19, "gamma": 73.6}}}, "values": {"mean_surface_energy_J_per_m2": null, "ionisation_energy_eV": null, "electron_affinity_eV": null}, "ground_state": {"method": "r²SCAN", "program": "dft", "energy_above_hull_meV_per_atom": 0, "magnetic_order": "none"}, "notes_on_the_results": {"notes": ["As cut, the slab has an electric field inside, from a polar cut or from charge that passes between its sides, and it wasn't relaxed. Another termination of this face needn't have one. Such a field tilts a slab's levels, and makes its energy depend on its thickness. So its figures are unreliable, and none is given as a value."], "on_the_method": {"known_error": "None applies, since it gives no value."}}, "run_times": {"this_property": ["The learned potential PET-OMat, first guess at the structure, which DFT may not use (10 atoms): 7 s on 4 vCPUs (AMD EPYC).", "The learned potential PET-OMat, screening and relaxations of candidate slabs, 5 runs (at most 128 atoms): from 78 s (1 face) to 8.1 min (15 faces) on 16 vCPUs (AMD EPYC), summing to 16 min.", "r²SCAN single point, 27 runs: from 12 s (20 atoms, 72 k-points) to 9.2 min (100 atoms, 60 k-points, cell with vacuum) on 16 vCPUs (AMD EPYC), summing to 56 min.", "r²SCAN single point, 8 runs: from 12 s (10 atoms, 96 k-points) to 33 s (20 atoms, 40 k-points) on 4 vCPUs, summing to 2.9 min.", "r²SCAN relaxation in a fixed cell, 3 runs (cell with vacuum): from 14 s (30 atoms, 9 k-points, 7 steps) to 74 s (50 atoms, 49 k-points, 9 steps) on 16 vCPUs (AMD EPYC), summing to 1.9 min.", "HSE06 single point with band energies (10 atoms, 4×4×4 k-mesh, bands at 3 k-points): 22 s on 16 vCPUs (AMD EPYC).", "r²SCAN single point with band energies (10 atoms, 4×4×4 k-mesh, bands at 1 k-point): 6 s on 4 vCPUs (AMD EPYC).", "HSE06 single point (30 atoms, 16 k-points, cell with vacuum): 64 s on 16 vCPUs (AMD EPYC).", "Together these used 20 vCPU-hours.", "These runs were for 9 cuts of its faces together."]}}